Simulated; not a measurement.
{"material": "amorphous SiO₂/largely crystalline HfO₂ with an oxide layer of 50% Be and 50% La, at 3.6×10¹⁴ cations/cm²", "family": "thinner and thicker dipole layers between amorphous silica and largely crystalline hafnia", "design": {"dopant": "La", "codopant": "Be", "share": 50, "cations": 4}, "added_cations_1e14_per_cm2": {"Be": 1.81, "La": 1.81}, "method": "Learned potentials made this structure. NEP89 quenched the two films, and PET-MAD relaxed them, and then, with every mass set to 25 u, melted the middle of the stack at 5000 K, held it at 3200 K for 4.5 ps, cooled it to 1400 K in 9 ps and then to 100 K, and relaxed it. r²SCAN at 500 eV (PAW, Γ point, dipole correction) then relaxed it for up to 12 steps, towards 0.12 eV/Å. Atoms tagged 0 stayed where the potentials put them, and those tagged 2 moved as one body. The undoped stacks' and crystalline oxides' values were calculated beforehand in the DFT code, with the same PAW files. A threshold shift is the vacuum step of a blank, which is the same stack with a layer of HfO₂, less this stack's. The blank's layer has as many cations as this one. What HSE06 adds to the blank is taken from a blank with eight. No cell was tested for whether bonds still join the silica to the hafnia.", "check_against_measurements": "At this dose the method failed its check. With La, Al and Y, mean shifts from the blank were 0.165 V off, where predicting no shift gives 0.166, though the three came out in the measured order. From the stack with no layer, which wasn't the check's zero, they were 0.05 V off. The measured values were interpolated or scaled from other doses, and the other elements and quantities are unchecked at this one. No measured shift was compared for Be. Measured with La alone, in other stacks: −55 mV for each 10¹⁴/cm² (Suarez-Segovia et al., IEEE Electron Device Letters), and −0.35 V from a cap of unknown dose (Sato et al., VLSI Symposium 2008).", "limits": "There is no silicon channel, gate metal or fixed charge, and the layer was put at the interface by hand. The potentials have no explicit long-range electrostatics. PET-MAD's energies favour large dipoles more than r²SCAN's do, so it probably exaggerates differences between layers. The slab's free faces can set its gap. The melt's height is fixed by an assumed volume for each oxide, which the added thickness mostly repeats.", "note": "This is one small glass. Its step scatters from glass to glass by 0.6 to 1.2 V, depending on the layer, so only the mean of many is a prediction. A state's shares are as the DFT code divides it among the atoms, and another division would give other shares.", "zero_of_the_shifts": "The blank only adds HfO₂ to HfO₂, which should shift nothing, yet its vacuum step lies 0.21 ± 0.05 V from that of the stack with no layer, for an unknown cause. So the zero of these shifts is unsure by about that much, and those from the blank were mostly more negative than the measured ones.", "threshold_shift_of_all_cells_V": {"mean": -0.301, "standard_error": 0.077, "cells": 127, "mean_from_the_stack_with_no_layer": -0.089}, "r2SCAN": {"vacuum_step_hafnia_less_silica_eV": -1.3, "slab_gap_eV": 3.393, "highest_filled_state_shares": {"O": 0.93, "Si": 0.03, "Hf": 0.03, "Be": 0.0, "La": 0.01}, "lowest_empty_state_shares": {"O": 0.42, "Si": 0.0, "Hf": 0.58, "Be": 0.0, "La": 0.0}, "threshold_shift_V": 0.028, "largest_force_left_eV_per_angstrom": 0.094, "dopants": {"Be": {"effective_coordination_number": 3.39, "oxygen_bond_angstrom": 1.584, "share_of_its_oxygens_on_Si": 0.43, "share_of_its_oxygens_on_Hf": 1.0}, "La": {"effective_coordination_number": 4.39, "oxygen_bond_angstrom": 2.319, "share_of_its_oxygens_on_Si": 0.64, "share_of_its_oxygens_on_Hf": 0.73}}, "Si_O_Si_bridges": 40, "oxygens_on_one_Si": 16, "O_O_bonds": 0}, "structure_from_the_learned_potentials": {"cell_angstrom": [10.5, 10.5, 28.0], "elements": "O Si O O O Si Si Si Si O O Si O O O O Si O O O O O O Si O Si O O O O O Si O O O O Si O O Si O O Si O Si Si O O O Si Si Si Si O Si Si O Si O O O Si Si O O O O O O O O O O Hf O O O Hf Hf Hf O O O Hf O O O O Hf Hf Hf Hf O Hf Hf O O O O O Hf Hf O O O Hf Hf Hf O O O O O O O Hf O O O O O O O Hf O O Hf Hf Hf O O Hf O O O O Hf O O O O O O Hf Be O O O O La La O Be", "tags": "100111011111110000011000110101110111101010111000010100011101000001110001222211122121211111112122112221212221222211121112211212122111221122112212111111111", "positions_angstrom": [[4.403, 1.693, 12.512], [4.524, 10.298, 6.084], [1.972, 4.996, 6.63], [4.726, 3.64, 10.765], [2.018, 3.212, 11.499], [1.465, 2.725, 15.937], [3.104, 3.962, 7.2], [8.559, 6.466, 11.497], [6.224, 1.835, 15.728], [1.22, 8.749, 10.303], [8.439, 4.881, 11.287], [2.156, 9.838, 11.116], [1.368, 2.115, 14.464], [0.337, 4.514, 10.148], [4.598, 0.019, 7.722], [3.506, 0.895, 5.421], [0.924, 6.164, 7.095], [7.426, 4.479, 6.477], [9.435, 8.549, 8.794], [8.712, 6.737, 13.073], [6.739, 1.912, 11.234], [1.912, 10.171, 7.026], [0.801, 6.593, 8.664], [9.848, 1.529, 6.428], [3.077, 9.153, 12.267], [4.84, 4.061, 14.313], [3.828, 8.836, 5.86], [7.135, 9.431, 13.82], [4.62, 3.964, 6.533], [3.221, 6.775, 13.168], [4.868, 6.198, 10.123], [0.118, 7.773, 9.599], [3.237, 8.404, 8.378], [5.092, 2.936, 15.451], [5.334, 7.821, 12.268], [2.659, 1.967, 16.717], [5.488, 2.705, 11.9], [7.57, 10.186, 7.677], [5.132, 2.131, 18.821], [2.565, 8.672, 6.904], [8.688, 0.736, 12.598], [9.697, 3.078, 6.835], [7.954, 0.277, 13.984], [8.956, 0.225, 15.287], [5.702, 7.515, 10.7], [2.15, 1.126, 6.304], [9.974, 0.565, 7.741], [9.91, 5.659, 6.711], [6.497, 2.114, 7.064], [4.775, 4.661, 9.537], [7.138, 0.727, 6.494], [8.266, 1.311, 11.148], [8.919, 4.444, 7.183], [8.658, 4.427, 8.801], [4.135, 9.626, 9.007], [9.349, 4.04, 10.214], [5.335, 8.823, 9.796], [3.981, 8.19, 13.171], [6.092, 4.233, 8.679], [1.407, 0.502, 11.866], [2.488, 2.455, 7.2], [8.942, 10.105, 8.559], [6.124, 3.7, 7.136], [1.508, 7.546, 6.421], [8.492, 1.073, 5.649], [9.219, 2.494, 10.63], [8.504, 0.139, 10.03], [9.951, 7.029, 10.862], [3.309, 4.565, 8.665], [6.03, 0.002, 5.548], [0.724, 1.404, 5.571], [5.867, 3.829, 13.059], [3.454, 2.506, 20.761], [5.204, 3.623, 21.043], [10.457, 5.033, 20.561], [5.197, 4.994, 22.511], [1.95, 5.813, 18.485], [7.144, 1.626, 18.664], [8.926, 9.084, 16.98], [6.956, 1.04, 22.152], [6.954, 10.283, 20.57], [7.938, 5.632, 17.747], [1.702, 10.244, 22.524], [3.247, 1.598, 18.522], [6.951, 7.757, 20.753], [3.286, 3.972, 13.82], [1.65, 8.238, 18.959], [7.288, 7.204, 10.781], [10.07, 6.517, 14.664], [2.643, 5.778, 14.837], [6.853, 6.99, 18.577], [8.864, 3.993, 17.074], [3.442, 5.034, 20.561], [2.436, 1.972, 12.798], [8.707, 3.622, 21.045], [8.7, 4.997, 22.512], [6.71, 8.178, 16.874], [1.991, 3.184, 18.909], [8.709, 10.244, 22.522], [5.204, 10.245, 22.525], [5.201, 8.875, 21.052], [3.62, 6.816, 18.818], [3.451, 10.282, 20.568], [3.22, 10.453, 10.022], [10.456, 2.507, 20.763], [3.447, 6.285, 22.146], [1.704, 3.624, 21.049], [1.674, 8.691, 16.969], [10.455, 10.284, 20.564], [10.45, 7.758, 20.756], [5.208, 2.187, 22.572], [1.696, 7.437, 22.576], [8.488, 3.062, 18.959], [5.126, 8.501, 18.892], [5.235, 5.816, 18.598], [3.455, 1.038, 22.152], [3.516, 7.553, 16.922], [4.848, 5.545, 14.982], [8.137, 0.105, 18.025], [1.706, 2.187, 22.579], [5.202, 7.434, 22.574], [9.126, 5.0, 15.364], [1.463, 7.413, 15.294], [6.949, 6.287, 22.141], [7.287, 2.533, 16.78], [6.946, 5.033, 20.557], [4.859, 9.187, 16.798], [8.702, 8.875, 21.048], [10.456, 1.036, 22.152], [1.806, 4.32, 16.238], [5.677, 0.517, 16.515], [0.061, 6.597, 18.836], [6.958, 2.508, 20.758], [8.697, 7.437, 22.573], [10.417, 7.569, 17.156], [3.192, 10.11, 17.556], [1.7, 8.875, 21.049], [3.449, 7.758, 20.762], [10.428, 4.769, 17.98], [1.0, 5.481, 13.635], [1.7, 4.995, 22.523], [8.705, 2.188, 22.579], [0.275, 10.136, 16.791], [10.45, 6.289, 22.146], [10.105, 0.891, 16.08], [8.832, 7.979, 15.305], [10.421, 2.386, 16.499], [8.709, 8.046, 18.933], [4.49, 8.673, 14.655], [6.779, 7.342, 14.456], [1.919, 5.304, 11.415], [6.933, 1.513, 14.332], [1.493, 4.391, 17.94]]}, "structure_after_r2SCAN": {"cell_angstrom": [10.5, 10.5, 28.0], "elements": "O Si O O O Si Si Si Si O O Si O O O O Si O O O O O O Si O Si O O O O O Si O O O O Si O O Si O O Si O Si Si O O O Si Si Si Si O Si Si O Si O O O Si Si O O O O O O O O O O Hf O O O Hf Hf Hf O O O Hf O O O O Hf Hf Hf Hf O Hf Hf O O O O O Hf Hf O O O Hf Hf Hf O O O O O O O Hf O O O O O O O Hf O O Hf Hf Hf O O Hf O O O O Hf O O O O O O Hf Be O O O O La La O Be", "tags": "100111011111110000011000110101110111101010111000010100011101000001110001222211122121211111112122112221212221222211121112211212122111221122112212111111111", "positions_angstrom": [[4.224, 1.618, 12.371], [4.524, 10.298, 6.084], [1.972, 4.996, 6.63], [4.704, 3.688, 10.776], [2.007, 3.113, 11.207], [1.127, 2.447, 15.749], [3.104, 3.962, 7.2], [8.434, 6.453, 11.492], [5.74, 1.479, 15.603], [1.212, 8.617, 10.309], [8.088, 4.908, 11.194], [2.058, 9.778, 11.078], [1.11, 2.06, 14.215], [0.09, 4.616, 10.46], [4.598, 0.019, 7.722], [3.506, 0.895, 5.421], [0.924, 6.164, 7.095], [7.426, 4.479, 6.477], [9.435, 8.549, 8.794], [8.616, 6.551, 13.082], [6.591, 1.83, 11.167], [1.912, 10.171, 7.026], [0.801, 6.593, 8.664], [9.848, 1.529, 6.428], [2.865, 9.148, 12.353], [4.561, 3.852, 14.259], [3.828, 8.836, 5.86], [6.948, 9.113, 13.538], [4.62, 3.964, 6.533], [2.94, 6.694, 13.253], [4.858, 6.217, 10.04], [0.06, 7.72, 9.609], [3.237, 8.404, 8.378], [4.619, 2.592, 15.29], [5.015, 7.681, 12.218], [2.206, 1.534, 16.544], [5.359, 2.627, 11.854], [7.57, 10.186, 7.677], [4.648, 1.852, 18.725], [2.565, 8.672, 6.904], [8.447, 0.647, 12.608], [9.697, 3.078, 6.835], [7.638, -0.003, 13.874], [8.57, -0.059, 15.216], [5.599, 7.527, 10.7], [2.15, 1.126, 6.304], [9.974, 0.565, 7.741], [9.91, 5.659, 6.711], [6.497, 2.114, 7.064], [4.769, 4.668, 9.52], [7.138, 0.727, 6.494], [8.132, 1.261, 11.149], [8.919, 4.444, 7.183], [8.658, 4.427, 8.801], [4.135, 9.626, 9.007], [9.146, 4.044, 10.293], [5.331, 8.853, 9.81], [3.725, 8.084, 13.167], [6.092, 4.233, 8.679], [1.222, 0.455, 11.699], [2.488, 2.455, 7.2], [8.942, 10.105, 8.559], [6.124, 3.7, 7.136], [1.508, 7.546, 6.421], [8.492, 1.073, 5.649], [9.054, 2.505, 10.727], [8.485, 0.14, 10.02], [9.791, 7.051, 10.85], [3.309, 4.565, 8.665], [6.03, 0.002, 5.548], [0.724, 1.404, 5.571], [5.715, 3.654, 13.114], [2.982, 1.907, 20.635], [4.732, 3.024, 20.916], [9.985, 4.434, 20.434], [4.725, 4.395, 22.385], [1.443, 5.39, 18.468], [6.626, 1.256, 18.477], [8.516, 8.724, 16.967], [6.485, 0.441, 22.026], [6.482, 9.684, 20.444], [7.908, 5.278, 18.033], [1.231, 9.644, 22.398], [2.814, 1.182, 18.354], [6.479, 7.158, 20.626], [3.055, 3.913, 13.636], [1.276, 7.839, 18.862], [7.173, 7.31, 10.922], [9.782, 6.257, 14.756], [2.39, 5.632, 14.903], [6.416, 6.531, 18.477], [8.495, 3.545, 16.938], [2.97, 4.435, 20.434], [2.261, 1.926, 12.595], [8.236, 3.022, 20.919], [8.229, 4.397, 22.386], [6.299, 7.701, 16.774], [1.559, 2.706, 18.78], [8.237, 9.645, 22.396], [4.732, 9.645, 22.399], [4.73, 8.275, 20.926], [3.154, 6.319, 18.676], [2.979, 9.683, 20.442], [3.18, 10.387, 10.043], [9.984, 1.908, 20.637], [2.976, 5.686, 22.02], [1.232, 3.025, 20.922], [1.253, 8.364, 16.956], [9.984, 9.685, 20.438], [9.978, 7.159, 20.63], [4.736, 1.588, 22.445], [1.224, 6.838, 22.449], [8.039, 2.599, 18.806], [4.683, 7.991, 18.787], [4.828, 5.363, 18.388], [2.983, 0.438, 22.026], [3.098, 7.1, 16.774], [4.602, 5.284, 15.019], [7.591, -0.281, 17.88], [1.235, 1.587, 22.453], [4.73, 6.835, 22.448], [8.616, 4.795, 15.397], [1.122, 7.265, 15.226], [6.477, 5.688, 22.015], [6.814, 2.219, 16.622], [6.475, 4.434, 20.43], [4.489, 8.779, 16.729], [8.23, 8.276, 20.922], [9.984, 0.436, 22.026], [1.561, 3.994, 16.181], [5.215, 0.207, 16.499], [-0.609, 5.989, 18.663], [6.486, 1.908, 20.632], [8.226, 6.837, 22.446], [10.016, 7.084, 17.031], [2.81, 9.699, 17.45], [1.228, 8.276, 20.923], [2.978, 7.158, 20.635], [10.099, 4.182, 17.794], [0.746, 5.266, 13.741], [1.229, 4.396, 22.396], [8.233, 1.588, 22.452], [-0.169, 9.794, 16.816], [9.978, 5.689, 22.019], [9.709, 0.534, 16.027], [8.453, 7.733, 15.266], [10.051, 2.06, 16.25], [8.248, 7.704, 18.823], [4.279, 8.482, 14.656], [6.527, 7.053, 14.294], [1.872, 5.213, 11.487], [6.455, 1.081, 14.236], [1.15, 3.962, 17.851]]}, "run_times": ["melt and quench of 2 cells with the learned potential PET-MAD, 64 runs (153 atoms): 1,815 to 4,744 s each on 4 vCPUs (AMD EPYC, Intel Xeon).", "r²SCAN relaxation, 127 runs (153 atoms): 96 to 649 s each on 16 vCPUs (AMD EPYC, Intel Xeon).", "HSE06 single point, 4 runs (153 atoms): 370 to 755 s each on 16 vCPUs (AMD EPYC, Intel Xeon)."]}